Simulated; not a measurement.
{"formula": "TaWO6", "space_group": "Fm-3m", "property": "plasma frequency and Fermi velocity", "method": {"name": "r²SCAN", "program": "The DFT code and BoltzTraP2 26.3.1", "known_error": "In our tests on 28 metals, its plasma frequencies missed the measured ones by 13% in the median and were mostly too high, most of all in the magnets Fe and FeSn, at 1.7 and 2.6 times the measured."}, "notes": ["BoltzTraP2 interpolated the bands from 413 irreducible k-points. The sums over the Fermi surface are at 300 K, without spin–orbit coupling. The plasma frequency is Drude's, unscreened. All electrons are taken to have one mean free path λ, which isn't calculated. Correlations that make electrons heavier are left out.", "These are the figures of the magnetic order that is given, and can change much with that order.", "The remaining notes are on the crystal's structure and ground state.", "Without a U, r²SCAN can turn an insulating oxide or halide with moments into a metal.", "r²SCAN can give a metal moments that are too large, or that the real one lacks, and can choose the wrong order."], "values": {"plasma_frequency_eV": 2.28, "rms_fermi_velocity_1e5_m_per_s": 3.01, "resistivity_times_mean_free_path_1e-16_ohm_m2": 29.0, "spin_polarisation_of_current_percent": -100}, "structure": {"cell": {"a": 7.719}, "sites": [["Ta", "4a", 0, 0, 0], ["W", "4b", 0.5, 0.5, 0.5], ["O", "24e", 0.2544, 0, 0]], "relaxed_in": "r²SCAN", "starting_structure": "a calculated one from the Alexandria database"}, "ground_state": {"method": "r²SCAN", "program": "dft", "energy_above_hull_meV_per_atom": 160, "magnetic_order": "ferromagnetic"}, "notes_on_the_results": {"notes": ["The mean plasma frequency is 0.02 eV for the majority spin and 2.28 eV for the minority spin, which add in squares. In these sums the two spins have 0.00 and 0.31 states per eV and atom. With one relaxation time, the current's spin polarisation is 100%, in favour of the minority spin."]}, "run_times": {"this_property": ["r²SCAN single point with band energies, 2 runs (8 atoms, 9×9×9 k-mesh, spin-polarised): 15 s (bands at 35 k-points) and 18 s (bands at 72 k-points) on 4 vCPUs (AMD EPYC).", "r²SCAN single point with band energies, 5 runs (8 atoms, 9×9×9 k-mesh, spin-polarised): from 12 s (bands at 413 k-points) to 21 s (bands at 320 k-points) on 16 vCPUs (AMD EPYC), summing to 75 s.", "BoltzTraP2, band interpolation and Boltzmann transport, 4 runs (8 atoms, 7 bands): from 4 s (35 irreducible k-points) to 6 s (413 irreducible k-points) on 4 vCPUs (Intel Xeon), summing to 18 s.", "Together these used 23 vCPU-minutes."]}}